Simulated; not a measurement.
{"formula": "NiCN2", "space_group": "P6_3/mmc", "property": "surface energy and band edges", "of": {"face": "(1 0 -1 1)", "terminations": ["N, with C at 0.34 Å beneath it as cut", "Ni, with N at 0.74 Å beneath it as cut"]}, "method": {"name": "r²SCAN on a slab", "program": "dft"}, "notes": ["The cut breaks 16.6 Ni–N (2.11 Å) bonds per nm², for the two new faces together.", "The slab's two sides differ, so its energy and stress are their means, and any pair of numbers is in the order of the terminations.", "The slab is bare and stoichiometric. A learned potential (PET-OMat) chose its cut.", "The remaining notes are on the crystal's structure and ground state.", "A non-collinear magnetic order, of which none was calculated, may be lower.", "r²SCAN can choose the wrong magnetic order, or give one to a crystal that really has none."], "caution": "Some of these results are doubtful; see the notes after them.", "structure": {"cell": {"a": 3.13, "c": 9.236}, "sites": [["Ni", "2a", 0, 0, 0], ["C", "2c", "1/3", "2/3", 0.25], ["N", "4f", "1/3", "2/3", 0.1172]], "relaxed_in": "r²SCAN", "starting_structure": "a measured one from the Crystallography Open Database", "slab": {"atoms": 96, "thickness_A": 15.6, "surface_cell": {"a": 6.26, "b": 9.75, "gamma": 80.8}}}, "values": {"mean_surface_energy_J_per_m2": null, "ionisation_energy_eV": null, "electron_affinity_eV": null}, "ground_state": {"method": "r²SCAN", "program": "dft", "energy_above_hull_meV_per_atom": 48, "magnetic_order": "antiferromagnetic"}, "notes_on_the_results": {"notes": ["As cut, the slab has an electric field inside, from a polar cut or from charge that passes between its sides, and it wasn't relaxed. Another termination of this face needn't have one. Such a field tilts a slab's levels, and makes its energy depend on its thickness. So its figures are unreliable, and none is given as a value.", "The remaining notes are on the crystal's structure and ground state.", "Without a U, the gap in r²SCAN of a compound with moments on an open d shell can be several times too narrow."], "on_the_method": {"known_error": "None applies, since it gives no value."}}, "run_times": {"this_property": ["The learned potential PET-OMat, first guess at the structure, which DFT may not use (8 atoms): 11 s on 4 vCPUs (AMD EPYC).", "The learned potential PET-OMat, screening and relaxations of candidate slabs, 3 runs (at most 96 atoms): from 79 s (1 face) to 4.2 min (13 faces) on 16 vCPUs (Intel Xeon), summing to 8.5 min.", "r²SCAN relaxation in a fixed cell, 8 runs (spin-polarised, cell with vacuum): from 17 s (32 atoms, 12 k-points, 5 steps) to 6.1 min (96 atoms, 24 k-points, 10 steps) on 16 vCPUs (AMD EPYC), summing to 14 min.", "r²SCAN single point, 14 runs (spin-polarised): from 12 s (32 atoms, 21 k-points, cell with vacuum) to 8.2 min (96 atoms, 54 k-points, cell with vacuum) on 16 vCPUs, summing to 24 min.", "r²SCAN single point, 3 runs (spin-polarised): from 15 s (8 atoms, 189 k-points) to 38 s (16 atoms, 234 k-points) on 4 vCPUs (AMD EPYC), summing to 81 s.", "r²SCAN single point with band energies, 2 runs (bands at 23 k-points, spin-polarised, cell with vacuum): 65 s (48 atoms, 21 k-points) and 2.8 min (64 atoms, 108 k-points) on 16 vCPUs (AMD EPYC).", "r²SCAN single point with band energies (8 atoms, 147 k-points, bands at 1 k-point, spin-polarised): 6 s on 4 vCPUs (AMD EPYC).", "HSE06 single point with band energies (8 atoms, 147 k-points, bands at 4 k-points, spin-polarised): 21 s on 16 vCPUs (AMD EPYC).", "HSE06 single point, 3 runs (spin-polarised, cell with vacuum): from 88 s (32 atoms, 8 k-points) to 18 min (64 atoms, 14 k-points) on 16 vCPUs (AMD EPYC), summing to 23 min.", "Together these used 20 vCPU-hours.", "These runs were for 4 cuts of its faces together."]}}